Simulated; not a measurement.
{"formula": "Ba2MnTiO6", "space_group": "R-3m", "property": "refractive index and optical absorption", "method": {"name": "r²SCAN+U by independent particles, moved to HSE06's gap, without excitons, local fields, phonons or spin–orbit coupling", "program": "dft", "known_error": "We have no test on magnets, and in our tests on 54 other crystals with direct gaps over 1.2 eV, it missed the refractive index measured below the gap by 3% on average."}, "notes": ["In a magnet one shift for all transitions is crude, and those within an ion's own shell, which colour many such crystals, are missing.", "The onsets share the error of HSE06's gap. In our tests on 44 magnetic insulators of 3d metals, HSE06 missed the measured gap, mostly an edge of absorption, by 0.7 eV on average, and was usually too wide.", "The remaining notes are on the crystal's structure and ground state.", "In our tests on oxides, the gap in r²SCAN with a U missed measured ones by 0.5 eV on average, and was about as often too wide as too narrow.", "r²SCAN+U can choose the wrong magnetic order, or give one to a crystal that really has none."], "caution": "Some of these results are doubtful; see the notes after them.", "structure": {"cell": {"a": 5.694, "c": 27.866}, "sites": [["Ba", "6c", 0, 0, 0.1296], ["Ba", "6c", 0, 0, 0.2849], ["Mn", "3a", 0, 0, 0], ["Mn", "3b", 0, 0, 0.5], ["Ti", "6c", 0, 0, 0.4069], ["O", "18h", 0.1484, 0.8516, 0.4566], ["O", "18h", 0.1629, 0.8371, 0.039]], "relaxed_in": "r²SCAN+U (U = 1.7 eV on Mn and 1.4 eV on Ti)", "starting_structure": "a calculated one from the Materials Project"}, "values": {"refractive_index_at_long_wavelengths": 2.28, "electronic_permittivity": 5.19, "refractive_index_at_589_nm": 2.4, "refractive_index_at_589_nm_by_polarisation": {"across c": 2.36, "along c": 2.46}, "birefringence_at_long_wavelengths": 0.077, "birefringence_at_589_nm": 0.103, "abbe_number": 13, "onset_of_direct_absorption_at_1_per_μm_eV": 3.17, "onset_above_band_gap_eV": 0.17, "onset_of_direct_absorption_at_10_per_μm_eV": 3.43, "direct_absorption_at_589_nm_per_μm": 0, "efficiency_of_an_ideal_solar_cell_0.5_μm_thick_by_direct_absorption_percent": 3.1}, "ground_state": {"method": "r²SCAN+U", "program": "dft", "energy_above_hull_meV_per_atom": 26, "magnetic_order": "antiferromagnetic"}, "notes_on_the_results": {"notes": ["Every transition is moved up by 1.08 eV, which makes the least direct gap 3.05 eV, as in HSE06. The band gap in HSE06 is 3.00 eV, and without phonons nothing is absorbed between the two.", "The transition across r²SCAN+U's least direct gap is forbidden or nearly so: its Kane energy 2|p|²/m is under 0.01 eV. The first transition at that point whose mean Kane energy is 1 eV or more lies 1.85 eV higher.", "The polarisations' onsets lie close together: their spread, from where one reaches 1 per μm to where all do, is 0.07 eV.", "Up to 10 eV, the mean ε₂, smoothed, has peaks of 3.3 at 3.7 eV, 6.8 at 5.6 eV and 4.1 at 8.3 eV.", "Sunlight (AM1.5G) offers 1.9 mA/cm² above the band gap of 3.00 eV, of which a film 500 nm thick on a mirror, with no reflection at its front, absorbs 1.3. With only the radiative loss of a perfect absorber with that gap, a film's efficiency would be 3.1%.", "The order of its spins splits polarisations that the given structure makes alike, so the spread of the onsets is unsure, and the birefringence may owe something to that order.", "The remaining notes are on the crystal's structure and ground state.", "The crystal lies 26 meV per atom above another structure of this formula, one from our own calculations in space group R3m."]}, "run_times": {"this_property": ["HSE06 single point with band energies (40 atoms, 18 k-points, bands at 7 k-points, spin-polarised): 2.0 min on 32 vCPUs (Intel Xeon).", "r²SCAN+U single point with independent-particle optics, 2 runs (40 atoms, 100 k-points, spin-polarised): 2.4 min (1 k-point for the optics, 136 empty bands) and 79 min (194 empty bands) on 16 vCPUs (AMD EPYC).", "Together these used 23 vCPU-hours."]}}